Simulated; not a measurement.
{"formula": "Hf3O3N2", "space_group": "Cm", "property": "surface energy and band edges", "of": {"face": "(0 1 0)", "termination": "Hf3O3N2, with Hf3O3N2 at 2.02 Å beneath it as cut"}, "method": {"name": "r²SCAN on a slab, with HSE06 for the band edges that are marked so", "program": "dft", "known_error": "In our tests on ten faces, ionisation energies were on average 0.4 eV off in HSE06 and 0.8 in r²SCAN, and up to 1.1 and 1.7 too low (MgO), and seven faces' affinities 0.3 and 0.4 eV off on average, and up to 0.9 and 1.2; the surface energy is untested."}, "notes": ["The band edges are the crystal's own, and leave out the face's states in the gap.", "The cut breaks 7.3 Hf–N (2.10 to 2.15 Å) and 3.6 Hf–O (2.08 to 2.12 Å) bonds per nm², for the two new faces together.", "The slab is bare and stoichiometric. A learned potential (PET-OMat) chose its cut and starting positions, from which r²SCAN relaxed it, with its middle held. A reconstruction may have been missed.", "The values leave out spin–orbit coupling.", "The remaining notes are on the crystal's structure and ground state.", "The gap in r²SCAN is typically 20 to 30% too narrow, by our tests."], "caution": "The crystal's structure or ground state is in some doubt; see the notes after the results.", "structure": {"cell": {"a": 10.465, "b": 4.037, "c": 10.541, "beta": 90.37}, "sites": [["Hf", "2a", 0, 0, 0], ["Hf", "2a", 0.0023, 0, 0.378], ["Hf", "2a", 0.0527, 0, 0.6809], ["Hf", "2a", 0.6686, 0, 0.1891], ["Hf", "2a", 0.7135, 0, 0.5004], ["Hf", "2a", 0.7164, 0, 0.8716], ["O", "2a", 0.1076, 0, 0.1846], ["O", "2a", 0.1689, 0, 0.866], ["O", "2a", 0.8147, 0, 0.3211], ["O", "2a", 0.8191, 0, 0.0563], ["O", "2a", 0.9043, 0, 0.5531], ["O", "2a", 0.9083, 0, 0.8248], ["N", "2a", 0.1591, 0, 0.5114], ["N", "2a", 0.5565, 0, 0.3553], ["N", "2a", 0.5621, 0, 0.0102], ["N", "2a", 0.6225, 0, 0.6931]], "relaxed_in": "r²SCAN", "starting_structure": "a calculated one from the Alexandria database", "slab": {"atoms": 144, "thickness_A": 18.2, "surface_cell": {"a": 10.46, "b": 10.54, "gamma": 90.4}}}, "values": {"surface_energy_J_per_m2": 1.34, "ionisation_energy_eV": 5.48, "electron_affinity_eV": 1.89, "ionisation_energy_hse06_eV": 5.94, "electron_affinity_hse06_eV": 1.51, "gap_at_face_eV": 2.93, "filled_surface_states_above_valence_top_eV": 0.67, "tensile_surface_stress_averaged_over_directions_N_per_m": 1.8, "outer_atoms_move_out_from_slab_middle_A": {"Hf": {"least": -0.18, "greatest": -0.07}, "O": {"least": -0.21, "greatest": 0.35}, "N": -0.01}}, "ground_state": {"method": "r²SCAN", "program": "dft", "energy_above_hull_meV_per_atom": 20, "magnetic_order": "none"}, "notes_on_the_results": {"notes": ["The remaining notes are on the crystal's structure and ground state.", "The crystal lies 20 meV per atom above another structure of this formula, one from our own calculations in space group Cmc2_1."]}, "run_times": {"this_property": ["The learned potential PET-OMat, first guess at the structure, which DFT may not use (16 atoms): 9 s on 4 vCPUs (AMD EPYC).", "The learned potential PET-OMat, screening and relaxations of candidate slabs, 5 runs (at most 128 atoms): from 41 s (1 face) to 6.6 min (17 faces) on 16 vCPUs, summing to 13 min.", "r²SCAN relaxation in a fixed cell, 2 runs (4 k-points, cell with vacuum): 80 s (96 atoms, 7 steps) and 2.0 min (144 atoms, 6 steps) on 16 vCPUs (AMD EPYC).", "r²SCAN single point, 15 runs: from 20 s (32 atoms, 25 k-points, cell with vacuum) to 12 min (80 atoms, 70 k-points, cell with vacuum) on 16 vCPUs (AMD EPYC), summing to 36 min.", "r²SCAN single point, 5 runs (16 atoms): from 9 s (48 k-points) to 25 s (60 k-points) on 4 vCPUs (AMD EPYC), summing to 79 s.", "r²SCAN single point with band energies (144 atoms, 4 k-points, bands at 14 k-points, cell with vacuum): 5.6 min on 16 vCPUs (AMD EPYC).", "r²SCAN single point with band energies, 2 runs (16 atoms, bands at 1 k-point): 7 s (24 k-points) and 8 s (30 k-points) on 4 vCPUs (AMD EPYC).", "HSE06 single point with band energies (16 atoms, 24 k-points, bands at 3 k-points): 27 s on 16 vCPUs (AMD EPYC).", "HSE06 single point (96 atoms, 4 k-points, cell with vacuum): 5.4 min on 16 vCPUs (AMD EPYC).", "Together these used 17 vCPU-hours.", "These runs were for 5 cuts of its faces together."]}}